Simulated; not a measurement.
{"formula": "YbIr2Si2", "space_group": "I4/mmm", "property": "Bader charges", "method": {"name": "r²SCAN, with Bader's analysis of the density", "program": "our DFT code", "known_error": "In our tests on over 100 crystals, our DFT code's and VASP's mean charges of an element differed by 0.01 e in the median, and by about 0.3 e at most, in perchlorates, where our DFT code's match a calculation with all the electrons."}, "notes": ["A Bader charge is not an oxidation state: in a salt it's usually smaller, and in an alloy it also counts how the atoms share the space.", "Our own script averages the atoms' charges, and gives any maximum of the density on a bond between two like atoms of a non-metal or metalloid to those atoms.", "Electrons between the atoms, as in an electride, count as an atom's unless the density has a maximum there.", "The values leave out spin–orbit coupling.", "The remaining notes are on the crystal's structure and ground state.", "r²SCAN binds trivalent Yb too weakly, by about 0.6 eV for each Yb atom beyond its usual error, and divalent YbCl₂ by 0.4, in our tests against measurement. It also puts Yb's filled 4f levels too high, which narrows the gap of a compound of divalent Yb or closes it."], "caution": "The crystal's structure or ground state is in some doubt; see the notes after the results.", "structure": {"cell": {"a": 4.064, "c": 9.895}, "sites": [["Yb", "2a", 0, 0, 0], ["Ir", "4d", 0, 0.5, 0.25], ["Si", "4e", 0, 0, 0.3767]], "relaxed_in": "r²SCAN", "starting_structure": "a calculated one from the Open Quantum Materials Database"}, "values": {"mean_charges_e": {"Yb": 1.53, "Ir": -1.61, "Si": 0.84}, "mean_basin_volumes_Å3": {"Yb": 14.7, "Ir": 21.6, "Si": 11.9}}, "ground_state": {"method": "r²SCAN", "program": "our DFT code", "energy_above_hull_meV_per_atom": 0, "magnetic_order": "ferromagnetic", "kind_of_order_is_decided_in_this_method": false}, "notes_on_the_results": {"notes": ["The remaining notes are on the crystal's structure and ground state.", "Learned potentials relaxed some other structures of this formula and put them higher, and DFT didn't calculate them, so one may still be lower.", "The magnetic order is undecided, since the lowest states are too close to rank with confidence. DFT often gives a metal weak moments that the real one lacks, so this one's may not be real.", "Spin–orbit coupling takes the ground state's density of states at the Fermi level from 0.62 to 1.07 per eV per atom. So large a change may come from a sharp peak, and is then unreliable.", "Spin–orbit coupling takes the ground state's largest spin moment from 0.26 to 0.16 μB."]}, "run_times": {"this_property": ["Our DFT code, r²SCAN single point with Bader charges (5 atoms, 1,152 k-points, spin-polarised): 68 s on 4 vCPUs (Intel Xeon)."]}}